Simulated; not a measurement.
{"formula": "Cs2NaTbCl6", "space_group": "Fm-3m", "property": "large polarons", "method": {"name": "r²SCAN+rVV10, by Fröhlich's model and Feynman's solution of it, from the band masses, the Born charges and the vibrations at Γ, with the response to a field in r²SCAN", "program": "our DFT code", "known_error": "In our tests on six simple semiconductors and halides, the electrons' coupling lay within 20% of the value that follows from measurements in five (listed by Devreese, arXiv:cond-mat/0004497) and was half of it in CuCl (whose measured phonon we took from memory), and holes, edges of d or f bands and compounds of Pb, Bi or Po weren't tested; none of those tests used our PAW files with 4f in the core."}, "notes": ["With 4f held in the core, the band edges are those of the other electrons, and the real crystal may have a 4f level between them.", "Masses are in electron masses, at the polar phonons' energy from each band edge, and α is the Fröhlich coupling. The model leaves out short-range forces, which can trap a carrier whatever its α.", "The remaining notes are on the crystal's structure and ground state.", "Tb is calculated as trivalent, with its 4f electrons held in the core, so their moment and levels are left out. Its PAW file is pslibrary's, regenerated with an added f projector that was set by agreement with VASP.", "The gap in r²SCAN+rVV10 is usually too narrow, but the 4f levels that are left out, above all Pr's and Tb's, can really lie inside a wide gap, and make the real one narrower still."], "caution": "Some of these results are doubtful; see the notes after them.", "values": {"electron_frohlich_coupling": 7.59, "electron_polaron_binding_meV": null, "electron_polaron_mass_m_e": null, "hole_frohlich_coupling": 10.1, "hole_polaron_binding_meV": null, "hole_polaron_mass_m_e": null, "mean_longitudinal_polar_phonon_meV": 20}, "structure": {"cell": {"a": 10.658}, "sites": [["Cs", "8c", 0.25, 0.25, 0.25], ["Na", "4a", 0, 0, 0], ["Tb", "4b", 0.5, 0.5, 0.5], ["Cl", "24e", 0.2535, 0, 0]], "relaxed_in": "r²SCAN+rVV10", "starting_structure": "a calculated one from the Materials Project"}, "ground_state": {"method": "r²SCAN+rVV10", "program": "our DFT code", "energy_above_hull_meV_per_atom": 0, "magnetic_order_without_4f_moments": "none"}, "notes_on_the_results": {"notes": ["ε∞ is 2.70 and ε₀ is 7.50, and 1/ε∞ − 1/ε₀, as a mean over directions, is 0.237. The longitudinal polar modes that screen most lie between 8 and 37 meV. One mean stands for them only roughly.", "Electrons, at Γ: the conductivity mass is 1.4, and α uses ⟨√m⟩² = 1.4, over 3 bands. Summed over the polar modes, α is 7.59, and with a mean phonon of 20 meV the length √(ħ/2mω) is 11.5 Å. The polaron is bound by 182 meV, and its mass is 38. The bands' mixing, which is left out, would make the polaron heavier. By direction and band, the masses run from about 0.93 to 4.1 or more, so one mass stands for them only roughly. The polaron's binding and mass count as no value, since so strongly coupled a carrier may well trap itself and hop, which a large polaron's model doesn't describe.", "Holes, at Γ: the conductivity mass is 2.1, and α uses ⟨√m⟩² = 2.5, over 3 bands. Summed over the polar modes, α is 10.05, and with a mean phonon of 20 meV the length √(ħ/2mω) is 8.7 Å. The polaron is bound by 275 meV, and its mass is 370. The bands' mixing, which is left out, would make the polaron heavier. By direction and band, the masses run from about 1.2 to 25 or more, so one mass stands for them only roughly. The polaron's binding and mass count as no value, since so strongly coupled a carrier may well trap itself and hop, which a large polaron's model doesn't describe."]}, "run_times": {"this_property": ["Our DFT code, r²SCAN+rVV10 finite-difference Γ-point phonons with their ground state (10 atoms, 3×3×3 k-mesh): 3.7 min on 16 vCPUs (AMD EPYC).", "Our DFT code, r²SCAN DFPT permittivity and Born charges with their ground state (10 atoms, 3×3×3 k-mesh, 4×4×4 k-mesh for the field's response in a reduced basis, 8×8×8 k-mesh for the sum of the electric susceptibility): 2.5 min on 4 vCPUs (AMD EPYC).", "Our DFT code, r²SCAN+rVV10 single point with band energies (10 atoms, 3×3×3 k-mesh, bands at 49 k-points): 13 s on 4 vCPUs (AMD EPYC).", "Together these used 70 vCPU-minutes."]}}